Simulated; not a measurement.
{"formula": "Rb2Cu2GeCl6", "space_group": "C2/m", "property": "refractive index and optical absorption", "method": {"name": "r²SCAN+rVV10 by independent particles, moved to HSE06's gap, without excitons, local fields, phonons or spin–orbit coupling", "program": "dft", "known_error": "In our tests on 54 crystals with direct gaps over 1.2 eV, it missed the refractive index measured below the gap by 3% on average, while Abbe numbers were about a quarter too high, and absorption near the edge was often only half the measured."}, "notes": ["The onsets share the error of HSE06's gap. In our tests on 80 compounds of Cu or Ag, HSE06 missed the measured gap by 0.35 eV on average, and was usually too narrow.", "Coordinates of k are in the reciprocal axes of the conventional cell.", "The remaining notes are on the crystal's structure and ground state.", "r²SCAN binds monovalent Cu in halides too weakly against divalent Cu and the metal, by 0.3 to 0.5 eV for each Cu atom in our tests against measurement. So it makes the real CuCl, CuBr and CuI unstable, and halides with less Cu too stable.", "r²SCAN+rVV10 puts Cu's and Ag's filled d levels too high, so such a compound's gap is typically 1 to 2 eV too narrow, and can close."], "structure": {"cell": {"a": 12.587, "b": 7.277, "c": 7.361, "beta": 120.84}, "sites": [["Rb", "4i", 0.2328, 0, 0.7129], ["Cu", "4i", 0.446, 0, 0.2969], ["Ge", "2a", 0, 0, 0], ["Cl", "4i", 0.2433, 0, 0.1708], ["Cl", "8j", 0.0416, 0.2449, 0.295]], "relaxed_in": "r²SCAN+rVV10", "starting_structure": "a calculated one from the Alexandria database"}, "values": {"refractive_index_at_long_wavelengths": 1.96, "electronic_permittivity": 3.85, "refractive_index_at_589_nm": 2.06, "refractive_index_at_589_nm_by_polarisation": {"at 4° from c": 2.02, "along b": 2.04, "nearly perpendicular to the bc plane": 2.13}, "birefringence_at_long_wavelengths": 0.085, "birefringence_at_589_nm": 0.108, "abbe_number": 11, "onset_of_direct_absorption_at_1_per_μm_eV": 3.09, "onset_above_band_gap_eV": 0.22, "onset_of_direct_absorption_at_10_per_μm_eV": 3.41, "direct_absorption_at_589_nm_per_μm": 0, "efficiency_of_an_ideal_solar_cell_0.5_μm_thick_by_direct_absorption_percent": 3.3}, "ground_state": {"method": "r²SCAN+rVV10", "program": "dft", "energy_above_hull_meV_per_atom": 88, "magnetic_order": "none"}, "notes_on_the_results": {"notes": ["Every transition is moved up by 1.09 eV, which makes the least direct gap 3.07 eV, as in HSE06. The band gap in HSE06 is 2.86 eV, and without phonons nothing is absorbed between the two.", "The transition across r²SCAN+rVV10's least direct gap, at a point near k = (0, 0.03, 0.5), is weak: its Kane energy 2|p|²/m is 0.79 eV, as a mean over polarisations. No transition at that point up to 3.0 eV higher has a mean Kane energy of 1 eV.", "Some polarisation reaches 1 per μm at 3.07 eV, and at 3.31 eV all of them do, a spread of 0.24 eV. The first polarisation lies at 54° from c and the last at 26° from a, 87° apart.", "Up to 10 eV, the mean ε₂, smoothed by 0.1 eV, has peaks of 3.6 at 4.6 eV, 2.4 at 6.7 eV and 3.1 at 8.2 eV.", "Sunlight (AM1.5G) offers 2.7 mA/cm² above the band gap of 2.86 eV, of which a film 500 nm thick on a mirror, with no reflection at its front, absorbs 1.4 by direct transitions. With only the radiative loss of a perfect absorber with that gap, a film's efficiency would be 3.3%."]}, "run_times": {"this_property": ["HSE06 single point with band energies (11 atoms, 36 k-points, bands at 6 k-points): 32 s on 16 vCPUs (Intel Xeon).", "r²SCAN+rVV10 single point with independent-particle optics (11 atoms, 60 k-points, 109 bands, k·p interpolation between the k-points): 68 s on 4 vCPUs (Intel Xeon).", "r²SCAN+rVV10 single point with independent-particle optics (11 atoms, 60 k-points, 1 k-point for the optics, 20 empty bands): 41 s on 4 vCPUs (Intel Xeon).", "Together these used 16 vCPU-minutes."]}}